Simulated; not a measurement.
{"formula": "SrCu2Te2", "space_group": "P-3m1", "property": "Bader charges", "method": {"name": "r²SCAN+rVV10, with Bader's analysis of the density", "program": "our DFT code", "known_error": "In our tests on over 100 crystals, our DFT code's and VASP's mean charges of an element differed by 0.01 e in the median, and by about 0.3 e at most, in perchlorates, where our DFT code's match a calculation with all the electrons."}, "notes": ["A Bader charge is not an oxidation state: in a salt it's usually smaller, and in an alloy it also counts how the atoms share the space.", "Our own script averages the atoms' charges, and gives any maximum of the density on a bond between two like atoms of a non-metal or metalloid to those atoms.", "The values leave out spin–orbit coupling.", "The remaining notes are on the crystal's structure and ground state.", "r²SCAN+rVV10 puts Cu's and Ag's filled d levels too high, so such a compound's gap is typically 0.6 to 1.1 eV too narrow, and can close.", "With spin–orbit coupling a gap in r²SCAN+rVV10 is usually too narrow, so it needn't be nearer the real one than the gap without."], "caution": "The crystal's structure or ground state is in some doubt; see the notes after the results.", "structure": {"cell": {"a": 4.41, "c": 7.433}, "sites": [["Sr", "1a", 0, 0, 0], ["Cu", "2d", "1/3", "2/3", 0.3614], ["Te", "2d", "1/3", "2/3", 0.7246]], "relaxed_in": "r²SCAN+rVV10", "starting_structure": "a calculated one from the Alexandria database"}, "values": {"mean_charges_e": {"Sr": 1.43, "Cu": 0.22, "Te": -0.93}, "mean_basin_volumes_Å3": {"Sr": 19.4, "Cu": 16.6, "Te": 36.3}}, "ground_state": {"method": "r²SCAN+rVV10", "program": "our DFT code", "energy_above_hull_meV_per_atom": 98, "magnetic_order": "none"}, "notes_on_the_results": {"notes": ["The remaining notes are on the crystal's structure and ground state.", "Another structure of this formula, one built by analogy in space group Pnma, lies 39 meV per atom below the crystal."]}, "run_times": {"this_property": ["Our DFT code, r²SCAN+rVV10 single point with Bader charges (5 atoms, 375 k-points): 11 s on 4 vCPUs (AMD EPYC)."]}}